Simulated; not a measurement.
{"formula": "Cd2GeSiAs4", "space_group": "I-4", "property": "surface energy and band edges", "of": {"face": "(1 0 1)", "terminations": ["Cd, with As at 0.85 Å and Ge at 1.31 Å beneath it as cut", "As, with Cd at 0.61 Å beneath it as cut"]}, "method": {"name": "r²SCAN+rVV10 on a slab", "program": "dft"}, "notes": ["The cut breaks 8.1 Cd–As (2.63 to 2.64 Å) and 2.7 Ge–As (2.44 Å) bonds per nm², for the two new faces together.", "The slab's two sides differ, so its energy and stress are their means, and any pair of numbers is in the order of the terminations.", "The slab is bare and stoichiometric. A learned potential (PET-OMat) chose its cut."], "caution": "Some of these results are doubtful; see the notes after them.", "values": {"mean_surface_energy_J_per_m2": null, "ionisation_energy_eV": null, "electron_affinity_eV": null}, "structure": {"cell": {"a": 5.927, "c": 11.061}, "sites": [["Cd", "2a", 0, 0, 0], ["Cd", "2c", 0, 0.5, 0.25], ["Ge", "2b", 0, 0, 0.5], ["Si", "2d", 0, 0.5, 0.75], ["As", "8g", 0.2158, 0.2557, 0.6278]], "relaxed_in": "r²SCAN+rVV10", "starting_structure": "a calculated one from the Open Quantum Materials Database", "slab": {"atoms": 32, "thickness_A": 20.9, "surface_cell": {"a": 5.93, "b": 6.94, "gamma": 115.3}}}, "ground_state": {"method": "r²SCAN+rVV10", "program": "dft", "energy_above_hull_meV_per_atom": 0, "magnetic_order": "none"}, "notes_on_the_results": {"notes": ["As cut, the slab has an electric field inside, from a polar cut or from charge that passes between its sides, and it wasn't relaxed. Another termination of this face needn't have one. Such a field tilts a slab's levels, and makes its energy depend on its thickness. So its figures are unreliable, and none is given as a value.", "The remaining notes are on the crystal's structure and ground state.", "At its size, the gap in r²SCAN+rVV10 is typically 20 to 40% too narrow, by our tests, and can be under half the real one."], "on_the_method": {"known_error": "None applies, since it gives no value."}}, "run_times": {"this_property": ["The learned potential PET-OMat, first guess at the structure, which DFT may not use (8 atoms): 14 s on 4 vCPUs (AMD EPYC).", "The learned potential PET-OMat, screening and relaxations of candidate slabs, 4 runs (at most 128 atoms): from 63 s (1 face) to 5.9 min (14 faces) on 16 vCPUs (AMD EPYC), summing to 9.6 min.", "r²SCAN+rVV10 single point, 31 runs: from 19 s (16 atoms, 105 k-points) to 5.2 min (96 atoms, 25 k-points, cell with vacuum) on 16 vCPUs, summing to 44 min.", "r²SCAN+rVV10 single point, 3 runs (8 atoms): from 23 s (225 k-points) to 34 s (175 k-points) on 4 vCPUs (AMD EPYC), summing to 88 s.", "r²SCAN+rVV10 relaxation in a fixed cell, 6 runs (cell with vacuum): from 52 s (24 atoms, 16 k-points, 7 steps) to 2.5 min (64 atoms, 8 k-points, 7 steps) on 16 vCPUs (AMD EPYC), summing to 10 min.", "r²SCAN+rVV10 single point with band energies, 3 runs (cell with vacuum): from 1.7 min (40 atoms, 25 k-points, bands at 20 k-points) to 6.7 min (64 atoms, 15 k-points, bands at 22 k-points) on 16 vCPUs (AMD EPYC), summing to 13 min.", "r²SCAN+rVV10 single point with band energies, 2 runs (8 atoms, bands at 1 k-point): 11 s (75 k-points) and 12 s (5×5×5 k-mesh) on 4 vCPUs (AMD EPYC).", "HSE06 single point with band energies (8 atoms, 75 k-points, bands at 2 k-points): 38 s on 16 vCPUs (AMD EPYC).", "HSE06 single point (24 atoms, 9 k-points, cell with vacuum): 7.2 min on 16 vCPUs (AMD EPYC).", "HSE06 single point, 2 runs (48 atoms, 6 k-points, cell with vacuum): 26 to 28 min each on 32 vCPUs (AMD EPYC).", "Together these used 51 vCPU-hours.", "These runs were for 8 cuts of its faces together."]}}